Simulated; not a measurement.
{"formula": "FePd4Pt4", "space_group": "I4/mmm", "property": "magnetic moments under pressure", "method": {"name": "r²SCAN, from cells of slightly less and more volume with the shape and atoms relaxed, at 0 K", "program": "dft", "known_error": "In our tests of r²SCAN on three strongly magnetic metals, the net moment's fall with pressure was within 12% of the measured one in two of them, but three times too small in YFe₂, and in 29 crystals whose d ln m/d ln V was 1 or more, another meta-GGA found no magnetic order in half, and typically differed by a factor of two in the rest."}, "notes": ["The values leave out spin–orbit coupling.", "The remaining notes are on the crystal's structure and ground state.", "r²SCAN puts the magnetic metals Cr, Fe and Co too low in energy beside many of their compounds, so one that has been made can seem unstable, most of all where that element is among its competing phases.", "r²SCAN can give a metal moments that are too large, or that the real one lacks, and can choose the wrong order."], "structure": {"cell": {"a": 8.285, "c": 3.899}, "sites": [["Fe", "2a", 0, 0, 0], ["Pd", "8i", 0.3293, 0, 0], ["Pt", "8h", 0.3372, 0.3372, 0]], "relaxed_in": "r²SCAN", "starting_structure": "a calculated one, made by putting other elements into a structure from the Materials Project or the Crystallography Open Database and relaxing it with the learned potential PET-OMat"}, "values": {"log_moment_slope_with_log_volume": 0.57, "hydrostatic_bulk_modulus_GPa": 218}, "ground_state": {"method": "r²SCAN", "program": "dft", "energy_above_hull_meV_per_atom": 9, "magnetic_order": "ferromagnetic"}, "notes_on_the_results": {"notes": ["With 2% less and more volume (steps of 0.02 in ln V), and the shape and atoms relaxed, in the same magnetic order, the pressure changes by +4.60 and −4.12 GPa, which is a bulk modulus of 218 GPa. Each 1% of volume changes a by 0.34% and c by 0.32%.", "The integral of the spin density's size, which is 0.82 μB per atom, changes by −1.20% when squeezed and by +1.09% when stretched, so d ln m/d ln V is 0.57. The net moment changes by −0.072 and +0.065 μB per formula unit."]}, "run_times": {"this_property": ["r²SCAN relaxation in a fixed cell, 5 runs (9 atoms, 648 k-points, spin-polarised): from 23 s (1 step) to 36 s (3 steps) on 16 vCPUs, summing to 2.3 min."]}}